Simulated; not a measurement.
{"formula": "PdTiO4", "space_group": "Cmmm", "property": "lattice thermal conductivity", "of": {"temperature_K": 600}, "method": {"name": "the phonons' Boltzmann equation with three-phonon, four-phonon and isotope scattering but none by electrons, and wave-like tunnelling between branches, on forces from r²SCAN", "program": "The DFT code, phono3py 4.13 and FourPhonon 1.3, with our own scripts for the force constants", "known_error": "In our test of r²SCAN near 300 K on 7 crystals with such strongly damped phonons, it was typically a factor of 1.4 from the measured value, and mostly too low. None of those was a metal or a magnet, or held hydrogen."}, "notes": ["The crystal is taken as perfectly ordered, and any mixing of its elements on one kind of site, as in a solid solution, would usually lower the conductivity, and greatly if their masses differ widely.", "The conductivity is a mean over directions, for the perfect lattice as it is at 0 K, whether or not that survives to this temperature.", "The force constants were fitted to the forces in 156 randomly displaced supercells, without the long-range forces of Born charges, which need a gap.", "In r²SCAN the crystal has no gap, or one of under 0.1 eV. Heat that electrons carry, which is most of a good metal's, is left out, and so is their scattering of phonons. In our test, InAs, InSb and black phosphorus, whose calculated gaps are under 0.1 eV, came within 13% of their measured conductivities. Cu, TiC and θ-TaN came within 15% of the lattice's part in published calculations that have that scattering, but W was 4 times as high. Al was about 2 to 3.5 times as high as published even without it. TiN, HfN, TaC and NbC, which were checked for their high values, were 4 to 9 times as high as published lattice parts.", "The strongest bonds set the cubic forces' share, which says little of a loosely held atom.", "The carriers' medians are weighted by the heat that each mode carries, and that of the free path needn't be the product of the other two. These medians follow whichever modes still carry the heat, so more scattering can raise them.", "The carriers' speed along a direction is only its part that way, and the figures that name no direction are of the mean.", "Branches are counted from the lowest at each wavevector.", "The phonons' mesh has 1,666 wavevectors, and a listed mode's share of the heat is that of all its equivalent wavevectors together. The modes nearest Γ also stand for the longer waves that the mesh misses, so their shares, and those of the lowest frequencies, depend on the mesh. The four-phonon rates are sampled at random, so the lifetime and share of a mode that is scattered mostly that way can be far off.", "Tunnelling between branches is in the conductivity, and is left out of the shares of the heat and of the medians.", "An element's sites are numbered in the order in which the structure lists them.", "The heat capacity and the diffusivity too are the vibrations' alone.", "The supercells' electrons are smeared by 0.2 eV, which weakens any anomaly that comes from the Fermi surface.", "Wavevectors q are in the reciprocal axes of the conventional cell."], "caution": "Some of these results are doubtful; see the notes after them.", "structure": {"cell": {"a": 6.418, "b": 6.478, "c": 3.035}, "sites": [["Pd", "2a", 0, 0, 0], ["Ti", "2c", 0.5, 0, 0.5], ["O", "4g", 0.3089, 0, 0], ["O", "4j", 0, 0.1965, 0.5]], "relaxed_in": "r²SCAN", "starting_structure": "a calculated one from the Open Quantum Materials Database"}, "values": {"conductivity_W_per_m_K": 8.3, "conductivity_by_axis_W_per_m_K": {"a": 5.9, "b": 5.8, "c": 13}, "isotopically_pure_conductivity_W_per_m_K": 8.3, "conductivity_in_100_nm_grains_W_per_m_K": 6.8, "conductivity_by_axis_within_one_100_nm_grain_W_per_m_K": {"a": 4.9, "b": 4.8, "c": 10}, "frequency_below_which_heat_is_carried_in_100_nm_grains_cm-1": {"50%": 145, "90%": 332}, "percent_of_heat_by_the_lowest_three_branches_in_100_nm_grains": 63, "lattice_thermal_diffusivity_mm2_per_s": 2.3, "isochoric_heat_capacity_MJ_per_m3_K": 3.61, "heat_carriers": {"median_free_path_nm": 9.8, "median_speed_km_per_s": 4.1, "median_lifetime_ps": 2.2, "percent_of_heat_capacity_that_carries_half_the_heat": 2.1}, "heat_carriers_along_the_best_direction": {"median_speed_km_per_s": 3.7, "median_lifetime_ps": 2.0, "percent_of_heat_capacity_that_carries_half_the_heat": 1.5}, "heat_carriers_along_the_worst_direction": {"median_speed_km_per_s": 2.7, "median_lifetime_ps": 2.0, "percent_of_heat_capacity_that_carries_half_the_heat": 1.2}, "frequency_below_which_heat_is_carried_cm-1": {"50%": 125, "90%": 304}, "percent_of_heat_by_frequency_cm-1": {"0 to 50": 16, "50 to 100": 25, "100 to 150": 19, "150 to 200": 17, "200 to 250": 8, "250 to 300": 5, "300 to 350": 3, "350 to 400": 1, "400 to 450": 1, "450 to 500": 1, "over 500": 4}, "percent_of_heat_by_branch": {"1": 28, "2": 25, "3": 17, "4": 10, "5": 5, "6": 2, "7 to 18": 13}, "modes_that_carry_the_most_heat": [{"branch": 2, "at": "q = (0, 0, 1/17)", "equivalent_wavevectors": 2, "frequency_cm-1": 30, "speed_km_per_s": 4.7, "lifetime_ps": 73, "percent_of_heat": 2.7}, {"branch": 1, "at": "q = (1/7, 0, 1/17)", "equivalent_wavevectors": 4, "frequency_cm-1": 34, "speed_km_per_s": 4.5, "lifetime_ps": 36, "percent_of_heat": 2.4}, {"branch": 2, "at": "q = (0, 1/7, 0)", "equivalent_wavevectors": 2, "frequency_cm-1": 35, "speed_km_per_s": 4.4, "lifetime_ps": 41, "percent_of_heat": 1.7}, {"branch": 3, "at": "q = (0, 0, 1/17)", "equivalent_wavevectors": 2, "frequency_cm-1": 59, "speed_km_per_s": 8.9, "lifetime_ps": 10, "percent_of_heat": 1.4}, {"branch": 3, "at": "q = (1/7, 1/7, 1/17)", "equivalent_wavevectors": 8, "frequency_cm-1": 94, "speed_km_per_s": 7.8, "lifetime_ps": 3.8, "percent_of_heat": 1.4}, {"branch": 3, "at": "q = (0, 1/7, 1/17)", "equivalent_wavevectors": 4, "frequency_cm-1": 86, "speed_km_per_s": 8.5, "lifetime_ps": 5.1, "percent_of_heat": 1.2}, {"branch": 1, "at": "q = (0, 1/7, 1/17)", "equivalent_wavevectors": 4, "frequency_cm-1": 26, "speed_km_per_s": 3.5, "lifetime_ps": 30, "percent_of_heat": 1.2}, {"branch": 1, "at": "q = (0, 0, 1/17)", "equivalent_wavevectors": 2, "frequency_cm-1": 22, "speed_km_per_s": 3.4, "lifetime_ps": 60, "percent_of_heat": 1.2}], "heat_capacity_weighted_anharmonic_linewidth_percent_of_frequency": 6.0, "cubic_forces_at_classical_thermal_displacements_percent_of_harmonic": 19, "four_phonon_percent_of_heat_carrying_phonons_scattering": 17, "tunnelling_percent_of_conductivity": 8}, "ground_state": {"method": "r²SCAN", "program": "dft", "energy_above_hull_meV_per_atom": 26, "magnetic_order": "none"}, "notes_on_the_results": {"notes": ["The conductivity would be 23% higher without four-phonon scattering, and 2% lower in the relaxation-time approximation.", "Our own correction for the longest sound waves, which phono3py's mesh samples poorly, gives 8% of the conductivity.", "The grains' walls are taken to scatter every phonon. The conductivity in grains includes 0.64 W/(m K) of tunnelling, which was calculated again with the walls' scattering added to the modes' widths. The values by axis within one grain include tunnelling.", "Tunnelling isn't calculated again for the mean values without four-phonon scattering and with one isotope of each element, but is held at 0.64 W/(m K).", "By the fitted force constants, the lowest optical mode at Γ is 108 cm⁻¹, with 100% of its kinetic energy on O (58% on O2 and 42% on O1); and the lowest mode of the waves that double the cell, at q = (0, 0, 1/2), is 42 cm⁻¹, moving the atoms mostly along a, with 99% of its kinetic energy on Ti. A mode can be low because its atoms are heavy, so these shares needn't show which atom is held most loosely.", "At 600 K its phonons are strongly damped. Heat then also shifts their frequencies, which is left out, and can change the value by a third or more.", "A separate calculation of its harmonic spectrum, by frozen waves, found no imaginary mode at its own wavevectors.", "The remaining notes are on the crystal's structure and ground state.", "The ground state's bands, in r²SCAN, touch or overlap only slightly, and that functional can close a real gap."]}, "run_times": {"this_property": ["Drawing of randomly displaced supercells: 1 s on 4 vCPUs (Intel Xeon).", "r²SCAN single point, 160 runs: from 6 s (18 atoms, 96 k-points) to 30 s (30 atoms, 150 k-points) on 16 vCPUs, summing to 35 min.", "phono3py and FourPhonon, phonon Boltzmann transport with three-phonon scattering and randomly sampled four-phonon processes, after a fit of force constants to given forces (6 atoms, 1,666 three-phonon q-points): 3.0 min on 16 vCPUs (AMD EPYC).", "Together these used 10 vCPU-hours."]}}